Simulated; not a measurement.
{"formula": "HfTi5Ru6", "space_group": "Immm", "property": "optical response and colour of a metal", "method": {"name": "r²SCAN", "program": "dft", "known_error": "In our tests on 21 metals, its reflectance near 633 nm missed the measured one by 4 percentage points in the median, but by 19 to 28 in copper, TiN and AuAl₂, and in an earlier test by 38 in VN."}, "notes": ["The spectrum is that of independent particles, without local fields or spin–orbit coupling. The free electrons' damping isn't calculated, but taken as 0.1 eV. The transitions between bands are smeared by 0.1 eV, and their lifetimes, which would smooth peaks and dips, are left out.", "A reflectance is a flat surface's at normal incidence, and the colour is that of its mirror reflection in daylight. They and ε are means over polarisations. The film is free-standing and has that mean ε, and the sunlight is AM1.5G. The sphere is far smaller than the wavelength, and a value for a range is a mean over photon energy.", "The lowest plasmon is taken as the first energy at which ε₁ rises through zero with an ε₂ under 2, or under 5 if that zero is sharp. The strongest peak of energy loss can lie far higher. Over 8 eV ε₁ often grazes zero, so the plasmon can be many eV wide, and another zero could have counted. Its energy hasn't been tested against measurement."], "structure": {"cell": {"a": 4.376, "b": 6.199, "c": 13.13}, "sites": [["Hf", "2a", 0, 0, 0], ["Ti", "2d", 0.5, 0, 0.5], ["Ti", "4i", 0, 0, 0.3334], ["Ti", "4j", 0.5, 0, 0.1692], ["Ru", "4h", 0, 0.2436, 0.5], ["Ru", "8l", 0, 0.253, 0.1689]], "relaxed_in": "r²SCAN", "starting_structure": "a calculated one from the Alexandria database"}, "values": {"unscreened_plasma_energy_of_free_electrons_eV": 3.96, "least_unscreened_plasma_energy_over_polarisations_eV": 3.79, "polarisation_of_plasmon_and_onset": "none, as they are those of the mean ε", "lowest_plasmon_eV": 10.63, "interband_onset_eV": null, "reflectance_percent": {"450 nm": 61, "550 nm": 58, "633 nm": 59, "650 nm": 58}, "permittivity_at_633_nm": {"ε1": 23, "ε2": 37}, "interband_ε2": {"0.5 eV": 15, "0.75 eV": 19, "1 eV": 18, "1.25 eV": 17, "1.5 eV": 19, "2 eV": 37, "3 eV": 28, "5 eV": 15}, "colour_CIELAB": {"L*": 81, "a*": 0, "b*": -1, "C*": 1}, "sunlight_absorbed_by_an_opaque_piece_percent": 44, "daylight_through_a_10_nm_film_percent": 11, "width_of_hyperbolic_range_eV": 0.0, "absorption_of_a_small_sphere_in_water_um2_per_um3": {"400 to 700 nm": 6.8, "700 to 1350 nm": 3.0}, "mean_interband_ε2_from_800_to_2500_nm": 18}, "ground_state": {"method": "r²SCAN", "program": "dft", "energy_above_hull_meV_per_atom": 20, "magnetic_order": "none"}, "notes_on_the_results": {"notes": ["The free electrons' plasma energy is 3.96 eV (4.1 along a, 4.0 along b and 3.8 along c). The mean ε₁ first rises through zero at 0.80 eV, but with an ε₂ of 20 that is too damped to count as a plasmon. The lowest zero that is sharp, or has little loss, is the plasmon at 10.63 eV.", "Up to 8 eV, the mean ε₂ of the transitions between bands has a local peak of 37 at 2.1 eV. It is already over 1 at 0.3 eV, the lowest energy that is looked at, so no onset is given. A clear window, in which it stays under 1 just above the plasmon, is looked for only where the plasmon lies under 5 eV.", "Between 0.5 and 5 eV, a small sphere of it in water absorbs with its most prominent peak at 0.83 eV, where its cross-section for each volume is 4.2 μm² per μm³ and ε is 1.9 + 19i for the polarisation that absorbs most. By 5 eV that cross-section has risen further, to 32. The sphere's plasmon needs ε₁ near −3.5 and a small ε₂.", "From 3.06 eV to 3.41 eV, ε₁ is negative for one polarisation and positive for another, and that is the widest of several such stretches. But to count as hyperbolic it has to be larger in size than ε₂ in both, and no such range is 0.05 eV wide. Within that stretch it comes nearest at 3.20 eV, where ε is −0.96 + 25i along a, −0.79 + 25i along b and 0.87 + 25i along c."]}, "run_times": {"this_property": ["r²SCAN single point with independent-particle optics (12 atoms, 320 k-points, 160-point k-mesh for the optics, 207 bands, k·p interpolation between the k-points): 3.6 min on 4 vCPUs (AMD EPYC)."]}}